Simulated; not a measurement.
{"formula": "ScHfFe2Al4", "space_group": "Pm", "property": "Bader charges", "method": {"name": "r²SCAN, with Bader's analysis of the density", "program": "our DFT code", "known_error": "In our tests on over 100 crystals, our DFT code's and VASP's mean charges of an element differed by 0.01 e in the median, and by about 0.3 e at most, in perchlorates, where our DFT code's match a calculation with all the electrons."}, "notes": ["Sites are numbered by element in the order of the structure's list, and are given only where an element's atoms differ by 0.05 e or more.", "A Bader charge is not an oxidation state: in a salt it's usually smaller, and in an alloy it also counts how the atoms share the space.", "Our own script averages the atoms' charges, and gives any maximum of the density on a bond between two like atoms of a non-metal or metalloid to those atoms.", "Electrons between the atoms, as in an electride, count as an atom's unless the density has a maximum there.", "The values leave out spin–orbit coupling.", "The remaining notes are on the crystal's structure and ground state.", "r²SCAN puts the magnetic metals Cr, Fe and Co too low in energy beside many of their compounds, so one that has been made can seem unstable, most of all where that element is among its competing phases.", "r²SCAN can give a metal moments that are too large, or that the real one lacks, and can choose the wrong order."], "caution": "The crystal's structure or ground state is in some doubt; see the notes after the results.", "structure": {"cell": {"a": 4.147, "b": 6.453, "c": 5.161, "beta": 111.1}, "sites": [["Sc", "1a", 0, 0, 0], ["Hf", "1b", 0.1317, 0.5, 0.296], ["Fe", "1a", 0.2415, 0, 0.5577], ["Fe", "1b", 0.8997, 0.5, 0.7369], ["Al", "2c", 0.4503, 0.3014, 0.871], ["Al", "2c", 0.6869, 0.1999, 0.4272]], "relaxed_in": "r²SCAN", "starting_structure": "a calculated one from the Open Quantum Materials Database"}, "values": {"mean_charges_e": {"Sc": 1.5, "Hf": 1.33, "Fe": -2.64, "Al": 0.61}, "charges_of_unlike_sites_e": {"Fe1": -2.56, "Fe2": -2.72, "Al1": 0.67, "Al2": 0.55}, "mean_basin_volumes_Å3": {"Sc": 11.4, "Hf": 15.9, "Fe": 24.7, "Al": 13.0}}, "ground_state": {"method": "r²SCAN", "program": "our DFT code", "energy_above_hull_meV_per_atom": 101, "magnetic_order": "antiferromagnetic"}, "notes_on_the_results": {"notes": ["The remaining notes are on the crystal's structure and ground state.", "The crystal's relaxation began in space group Amm2 with 8 atoms in the primitive cell, and didn't keep that symmetry.", "Against the structure on which the magnetic orders were first compared, the lowest one's relaxation strains the crystal by up to 3.8% and shifts atoms by up to 0.15 Å."]}, "run_times": {"this_property": ["Our DFT code, r²SCAN single point with Bader charges (16 atoms, 350 k-points, spin-polarised): 67 s on 16 vCPUs (AMD EPYC)."]}}